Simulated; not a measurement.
{"formula": "BaAuAs", "space_group": "P6_3/mmc", "property": "Raman spectrum", "method": {"name": "harmonic modes at Γ, from force constants by displacements in r²SCAN+rVV10", "program": "The DFT code, with our own scripts for the modes and their symmetries", "known_error": "In our tests on 8 metals, half of 23 measured Raman lines were met within 2.1%, but three were 13 to 15% off."}, "notes": ["Only a few kinds of bond are examined in naming a mode's motion, so it may also stretch others.", "The lines' areas aren't calculated.", "The k-points can move a metal's low modes far: in our tests a denser mesh raised one by half in one metal, and made a large imaginary one real in another.", "The values leave out spin–orbit coupling."], "caution": "Some of these results are doubtful; see the notes after them.", "structure": {"cell": {"a": 4.553, "c": 9.032}, "sites": [["Ba", "2a", 0, 0, 0], ["Au", "2c", "1/3", "2/3", 0.25], ["As", "2d", "1/3", "2/3", 0.75]], "relaxed_in": "r²SCAN+rVV10", "starting_structure": "a calculated one from the Materials Project"}, "values": {"lines_allowed_by_symmetry": 2, "strongest_line_cm-1": null, "strongest_line_percent_of_area": null, "strongest_line_efficiency_1e-9_per_cm_per_sr": null, "total_efficiency_1e-9_per_cm_per_sr": null, "lines": [{"frequency_cm-1": 53, "symmetry": "E2g", "kinetic_energy_and_motion": "Au 85%"}, {"frequency_cm-1": 144, "symmetry": "E2g", "kinetic_energy_and_motion": "As 85%; stretches Au–As"}], "optical_modes_by_where_symmetry_allows_them": {"Raman": "2E2g", "infrared": "2A2u + 2E1u", "neither Raman nor infrared": "2B1g + B2u + E2u"}}, "ground_state": {"method": "r²SCAN+rVV10", "program": "dft", "energy_above_hull_meV_per_atom": 0, "magnetic_order": "none"}, "notes_on_the_results": {"notes": ["In r²SCAN+rVV10 the crystal has no gap, so any laser would be in resonance.", "A separate calculation of its harmonic spectrum, by frozen waves, found no imaginary mode at its own wavevectors."]}, "run_times": {"this_property": ["r²SCAN+rVV10 finite-difference Γ-point phonons with their ground state (6 atoms, 726 k-points): 1.8 min on 16 vCPUs (AMD EPYC)."]}}